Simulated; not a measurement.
{"film": "amorphous In–Zn oxide (In:Zn = 1:1)", "defect": "one added H", "method": "Plane-wave PAW DFT in our DFT code, at the one k-point (¼, ¼, ¼) and at the film's own fixed lattice. r²SCAN found the structures, with the middle of a smooth cutoff at 330 eV in the searches and then at 540 eV. HSE06, DD-PBE0 and HISS are single points at those structures, at 510 eV. DD-PBE0 has 1/ε∞ = 0.248 of exact exchange, by the film's calculated ε∞, and HISS is a double range-separated hybrid. An even number of electrons was relaxed without spin, and then tested for a lower magnetic state in r²SCAN, but in the hybrids only at saddles with a narrow gap. \"HSE06, relaxed\" is no single point, but has each structure converged again in HSE06. At each charge DFT relaxed starting structures about the site, and for a full shell that stayed there a learned potential proposed more. The lowest form at the site was taken, which needn't be the lowest in the cell. Where hops were searched, it then settled, step by step, into any lower minimum that it reaches with its electrons kept, either over less than 0.2 eV or, if that minimum is no hop away, by a way no higher than its lowest hop. Values are for the settled form unless they say otherwise. H was searched throughout one sphere, of radius 3.5 Å about an O, so its forms lie at different places. At +1 it's a hydroxyl. At −1 it was searched as H⁻ on metal, and separately as a hydroxyl beside two electrons that metals trap within 4.2 Å of the H, and a level takes the lower of those in each method unless it says otherwise. That second search mostly began by drawing two metals together as the O between them made way. It had no learned potential, hops or settling, so how fast its form arises is unknown, and charge 0 wasn't started from it. A formation energy has the Fermi level at the conduction edge, counts O from ½O₂ and H from ½H₂ at rest, and has Kumagai and Oba's correction for a charge's images. A level (q/q′) is the Fermi level at which those charges tie. Levels are counted from the same method's conduction edge in the perfect cell, with its atoms at rest, so a negative one is in the gap and a positive one in the band. A hop moves an O or H by over 1.5 Å to another site, or changes what an H is bonded to. It keeps any trapped electrons at every minimum and saddle on its way, and in r²SCAN has a barrier back of at least 0.15 eV. Its barrier is r²SCAN's highest saddle over the start, with no zero-point energy or correction for images. Where it has several, those within 0.1 eV of that one were tested too, and some lower ones, as where its prefactor is large. Its rate adds the waiting time over any of them that lengthens the wait by a quarter or more in some method. An untested one may still be the slowest. A rate is along that one way, and counts no time in any minimum but the start. A hop's end may fall further. A single hop may be undone, so these aren't the activation energies of diffusion. Rates are from harmonic transition-state theory with quantum modes and no thermal expansion, times Skodje and Truhlar's tunnelling factor for a parabolic barrier. A prefactor is one saddle's rate divided by exp(−barrier/kT), so it includes the zero-point energy, which the barrier leaves out. Every method's rate has r²SCAN's prefactor, in which any other mode within 15 cm⁻¹ of zero counts as 15. A site that has no such form, as one that traps nothing, has no value. A hop is a site's lowest of its sort in r²SCAN, even where the defect would sooner ionise. A site has no value where none of that sort was converged, and may have none where its search suggests a lower one, so those that have one needn't be typical. Nor has it one in a method in which the hop is shallow, with a filled level at its start or a counted saddle over the conduction edge or within 0.3 eV of it. Two sites of a cell that give the same values, as where they lead to one form, count once. Each quantity is over the sites that have it in all the methods shown, and a method that lacks over a fifth of its sites isn't shown. Sites are grouped by the metals about the vacant site, the hydroxyl's O or the hydride, and for a level about the O that was taken out.", "film's_making": "The film is modelled by 7 cubic, periodic and stoichiometric cells of 162 atoms, with no surface and no hydrogen of their own. A learned potential cooled each from a melt, at 10 K/ps from 1,900 to 700 K, at no pressure. 5 more of this film's cells were dropped for beginning to crystallise. r²SCAN relaxed the cells to zero pressure, though a cube keeps a shear stress of about 1 GPa, and aged them: it put a vacancy (neutral, and +2) or a proton at each O, or a hydride beside each metal atom, relaxed, undid that and relaxed again, and kept any form that was over 0.04 eV lower with no O–O or metal–metal bond. A wider search can still find lower ones. A sputtered or ALD film isn't made so, and its structure may differ.", "known_errors": {"levels": "At 34 sites r²SCAN's search was repeated with twice the effort and another seed. Of their 60 forms, 49 kept their energy within 0.05 eV. Seven came out lower, by up to 0.4 eV (about 30% of r²SCAN's gap), and four higher, by up to 0.75. Forms in five compositions were relaxed again in cells eight times as large, in r²SCAN at the lower cutoff and with no new search. Some bare vacancies then gave their electrons to the band, and fell by 0.4 to 1.5 eV (30% of r²SCAN's gap or more), so the small cell can hold forms that a film wouldn't. They were all three neutral ones whose filled level lay within 0.3 eV of the conduction edge, three of 13 from there to 0.7, and seven of nine at +1 within 0.6, but none of 13 deeper forms. With electrons kept at the defect, 39 levels moved by 0.05 eV (root mean square; 4% of that gap), and 81 formation energies by 0.06, but 20 others, in which more than five atoms move over 0.5 Å, by 0.18 (15%). At the same structures, 16 r²SCAN levels differed in VASP by 0.04 eV, and 40 formation energies by 0.07 (root mean squares; 3 and 5% of the gap). From each method's conduction edge, 29 levels lay on average 0.57 eV higher in r²SCAN than in the RPA with G₀W₀'s edge, and 0.40 higher in HSE06 (19 and 14% of G₀W₀'s gap). DD-PBE0's and HISS's differed from the RPA's by 2 and 5% of it (root mean squares), though their gaps are 17% wider. Those tests were made before the hydroxyl was searched at −1. With about twice the starts its energy stayed within 0.05 eV at 17 of 24 sites, fell at six, by up to 0.3 eV (about 25% of r²SCAN's gap), and rose at one, by 0.4. A site then also starts from the whole cell's other minima, which lowered about one in eight, by a median of 0.3 eV and up to 1.2. Others may be missed by as much. In cells eight times as large, 20 forms with two electrons trapped beside one H were relaxed again too. Five of the nine whose filled level lay over r²SCAN's conduction edge or within 0.3 eV of it gave them to the band, but none of 11 deeper ones. With their electrons kept, their levels moved by 0.05 eV (root mean square; 3% of r²SCAN's gap). With the hydroxyl, 13 r²SCAN levels differed in VASP by 0.02 eV (2% of the gap), and 11 lay on average 0.57 eV over the RPA's, HSE06's 0.36 over, DD-PBE0's 0.04 under and HISS's 0.06 over (19, 12, 1 and 2% of G₀W₀'s gap). The correction for images puts its whole charge at the H, which by a model of two point charges lowers its level by about 0.02 eV.", "hops": "At 34 sites r²SCAN's search was repeated with twice the effort and another seed. Of their 50 lowest barriers, 37 stayed within 0.05 eV. The rest moved by a median of 24%, and three several-fold, mostly as the defect began in another form. At the full cutoff and with opposite finite differences, 12 hops' r²SCAN prefactors moved by 0.08 of a decade (root mean square; 20%), but the harmonic approximation itself wasn't tested. Converged again in cells eight times as large, in r²SCAN at the lower cutoff, 61 barriers moved by 0.10 eV (root mean square; 12% of their mean), and most where the defect rearranges the film widely. Nine more had saddles whose filled level lay over r²SCAN's conduction edge or within 0.3 eV of it, and at least four of those ionised. Even with their electrons kept at the defect, the nine fell by 25% on average (17% in HSE06 at those structures), and two by over 75%. At the same structures, 31 r²SCAN barriers differed in VASP by 0.05 eV (root mean square; 6%). Against the RPA at the same structures, 36 barriers of defects with H were on average 12% lower in r²SCAN, and 7 to 8% in HSE06 and DD-PBE0, while HISS's scattered by 12%. For 24 of bare vacancies, the root mean square difference was 5% in HSE06 and DD-PBE0, 10% in r²SCAN and 14% in HISS. "}, "lab_check": {"levels": "We found no measured thermodynamic level or formation energy of this defect in an amorphous film, so those and their trends with composition are unchecked. r²SCAN and HSE06 make H a shallow donor in crystalline ZnO, In₂O₃ and β-Ga₂O₃, as H or muonium is observed to be, while DD-PBE0 and HISS put its (+1/−1) level 0.3 eV under β-Ga₂O₃'s conduction edge. In dense amorphous InGaZnO₄ each method makes the lowest H⁺ stabler than the lowest H⁻ up to the conduction edge, in all eight cells, and in HSE06 no neutral atom was stable at any of 58 sites, as measured carriers and muons imply. A hydroxyl beside two trapped electrons, which was searched after that check, is stabler than the cell's lowest H⁺ at the edge in one of them in DD-PBE0 and HISS, and in none in r²SCAN or HSE06. With no bar set, H⁻'s filled level there (at the 50 or so sites where it stood out from the valence band) was on average 27% shallower in HSE06 than a measured state that grows with H but may be OH's, and 3 to 6% deeper in HISS and DD-PBE0. Five of hydrogen's harmonic wavenumbers in crystalline ZnO and In₂O₃ were 5.3% from measured ones in r²SCAN (root mean square, with the stretches' anharmonicity taken out), which just misses our bar of 5%. HSE06's gap of amorphous InGaZnO₄ is 21% under measured ones, and DD-PBE0's and HISS's are 8 to 9% over.", "hops": "We found no measurement of single hops in a film, or of H⁻'s, so only H⁺'s long-range diffusion was tested. For H⁺ in crystalline In₂O₃, HSE06's diffusivity at 450 °C was 6 times the measured one, within our bar of 30 times, but its activation energy was 44% (0.21 eV) too high, which misses our bar of 25%. In amorphous InGaZnO₄, HSE06's diffusivity (a geometric mean of eight cells) was off from four measured ones by a factor of 12 (from the logarithms' root mean square), within the bar of 30, being about 12 times too low at 100 °C and 19 times too high at 400. Its activation energy was 54% (0.44 eV) over the slope through those four, which misses the bar of 25%, and the other methods' were 46 to 68% over. The search was widened after the first comparison, in which HSE06 had a factor of 14 and 61%. The four are from one study, by way of a later paper's figure, of films rich in H whose ratio we took to be 1:1:1, and don't lie on one line: deuterium's slope up to 200 °C is 0.89 eV, and H's from 300 °C is 1.29. In crystalline ZnO, where we set no bar as measured slopes disagree, HSE06's diffusivity at 300 °C was about 85 times two measured ones, which traps may lower. Models of films' anneals and transistors' drift that were built on like calculations have missed their tests against measurements."}, "density_g/cm³": 6.32, "sites": "28 in 7 cells, each chosen at random, apart from its cell's others", "mean_gap_eV": {"HISS": 2.86}, "other_sites_by_their_stable_charge_at_the_conduction_edge,_before_any_hop": {"HISS": {"+1": 27, "−1": 1}}, "the level (+1/−1) from the conduction edge, in eV": {"sites": 25, "mean": {"HISS": 0.63}, "least": {"HISS": 0.07}, "most": {"HISS": 1.2}, "note": "At 15 of those 25 sites it rests on a form that is shallow in r²SCAN, with a filled level over the conduction edge or within 0.3 eV of it, and half or more of such forms ionised in a larger cell."}, "the level (+1/−1) from the conduction edge once each charge has made the most downhill of its lowest few hops, if any, in eV": {"sites": 25, "mean": {"HISS": 0.63}, "least": {"HISS": 0.07}, "most": {"HISS": 1.2}, "note": "At 15 of those 25 sites it rests on a form that is shallow in r²SCAN, with a filled level over the conduction edge or within 0.3 eV of it, and half or more of such forms ionised in a larger cell."}, "the formation energy at charge +1, in eV": {"sites": 26, "mean": {"HISS": -0.74}, "least": {"HISS": -1.16}, "most": {"HISS": -0.3}}, "the formation energy at charge −1, in eV": {"sites": 26, "mean": {"HISS": 0.49}, "standard_deviation": {"HISS": 0.53}, "least": {"HISS": -0.82}, "most": {"HISS": 1.5}, "note": "At 16 of those 26 sites it rests on a form that is shallow in r²SCAN, with a filled level over the conduction edge or within 0.3 eV of it, and half or more of such forms ionised in a larger cell."}, "the highest filled Kohn–Sham level with over 8% on H, where that is near or over the valence edge, at charge −1, from the conduction edge, in eV": {"sites": 19, "mean": {"HISS": -2.3}, "standard_deviation": {"HISS": 0.21}, "least": {"HISS": -2.59}, "most": {"HISS": -1.74}, "note": "It leaves out any site whose level is buried in the valence band in one of these methods, and so may be too shallow. At 1 of those 19 sites it rests on a form that is shallow in r²SCAN, with a filled level over the conduction edge or within 0.3 eV of it, and half or more of such forms ionised in a larger cell."}, "the trapped electrons' Kohn–Sham level, where it's the highest filled one, at charge −1, from the conduction edge, in eV": {"sites": 26, "mean": {"HISS": -1.07}, "standard_deviation": {"HISS": 0.49}, "least": {"HISS": -1.72}, "most": {"HISS": 0.01}, "note": "It leaves out any site whose level is buried in the valence band in one of these methods, and so may be too shallow. At 18 of those 26 sites it rests on a form that is shallow in r²SCAN, with a filled level over the conduction edge or within 0.3 eV of it, and half or more of such forms ionised in a larger cell."}, "the level (+1/−1) from the conduction edge with H⁻ alone at −1, in eV": {"sites": 26, "mean": {"HISS": 0.87}, "least": {"HISS": 0.54}, "most": {"HISS": 1.48}, "note": "At 1 of those 26 sites it rests on a form that is shallow in r²SCAN, with a filled level over the conduction edge or within 0.3 eV of it, and half or more of such forms ionised in a larger cell."}, "the formation energy at charge −1 with H⁻ alone, in eV": {"sites": 27, "mean": {"HISS": 0.98}, "standard_deviation": {"HISS": 0.42}, "least": {"HISS": 0.22}, "most": {"HISS": 1.88}, "note": "At 1 of those 27 sites it rests on a form that is shallow in r²SCAN, with a filled level over the conduction edge or within 0.3 eV of it, and half or more of such forms ionised in a larger cell."}, "the energy at charge −1 of the hydroxyl beside trapped electrons, over H⁻'s, in eV": {"sites": 25, "mean": {"HISS": -0.44}, "standard_deviation": {"HISS": 0.62}, "least": {"HISS": -1.62}, "most": {"HISS": 0.68}, "note": "At 17 of those 25 sites it rests on a form that is shallow in r²SCAN, with a filled level over the conduction edge or within 0.3 eV of it, and half or more of such forms ionised in a larger cell."}, "log10 of the rate per second of the lowest hop found at charge +1 (the proton moves to another O), at 100 °C": {"sites": 26, "mean": {"HISS": 4.6}, "standard_deviation": {"HISS": 3.2}}, "log10 of the rate per second of the lowest hop found at charge +1 (the proton moves to another O), at 250 °C": {"sites": 26, "mean": {"HISS": 7.0}, "standard_deviation": {"HISS": 2.2}}, "log10 of the rate per second of the lowest hop found at charge +1 (the proton moves to another O), at 400 °C": {"sites": 26, "mean": {"HISS": 8.3}, "standard_deviation": {"HISS": 1.7}, "note": "At 1 of the 28 sites the hop is too fast for the theory in some method, and the mean takes its formula's rate all the same, up to kT/h."}, "log10 of the rate per second of the lowest hop found at charge −1 (H moves among the metals), at 100 °C": {"sites": 24, "mean": {"HISS": 1.8}, "standard_deviation": {"HISS": 4.9}, "note": "At 1 of the 28 sites the hop is too fast for the theory in some method, and the mean takes its formula's rate all the same, up to kT/h."}, "log10 of the rate per second of the lowest hop found at charge −1 (H moves among the metals), at 250 °C": {"sites": 24, "mean": {"HISS": 5.0}, "standard_deviation": {"HISS": 3.4}, "note": "At 1 of the 28 sites the hop is too fast for the theory in some method, and the mean takes its formula's rate all the same, up to kT/h."}, "log10 of the rate per second of the lowest hop found at charge −1 (H moves among the metals), at 400 °C": {"sites": 24, "mean": {"HISS": 6.8}, "standard_deviation": {"HISS": 2.6}, "note": "At 2 of the 28 sites the hop is too fast for the theory in some method, and the mean takes its formula's rate all the same, up to kT/h."}, "log10 of the rate per second of the lowest hop found at charge −1 (from H on metal to a hydroxyl), at 100 °C": {"sites": 7, "mean": {"HISS": -0.5}, "standard_deviation": {"HISS": 2.5}}, "log10 of the rate per second of the lowest hop found at charge −1 (from H on metal to a hydroxyl), at 250 °C": {"sites": 7, "mean": {"HISS": 3.4}, "standard_deviation": {"HISS": 1.8}}, "log10 of the rate per second of the lowest hop found at charge −1 (from H on metal to a hydroxyl), at 400 °C": {"sites": 7, "mean": {"HISS": 5.6}, "standard_deviation": {"HISS": 1.4}}}